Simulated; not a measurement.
{"kind": "a ferroelectric domain wall in a random alloy", "material": "Al₀.₅₄₆Sc₀.₄₅₄N", "phase": "wurtzite (P6₃mc), whose non-polar parent has flat hexagonal layers. That phase is assumed, and needn't be the stable one, nor switch in practice", "condition": "on its own relaxed lattice", "wall": "180° wall on (10-10), the zigzag inversion boundary IDB*", "method": "Plane-wave PAW DFT at 0 K, with no applied field and no zero-point energy, in the DFT code, whose builds are named with the runs below. The main method is r²SCAN+rVV10, on whose forces the structures were relaxed. The periodic cell has 216 sites and two walls, and is 26 Å long. It holds one random arrangement (number 2), with the guests spread evenly over the planes, and its lattice is the single domain's, relaxed in the host's shape. The wall's energy is the mean of four walls, from two cells in which the domains have changed places, so that the alloy's local preference for either domain cancels. One wall was then put at four places, 2.9 Å apart, which climbing elastic bands join, with the wall held flat, so that all the rows of atoms in one plane reverse together. A wall that moves row by row meets lower barriers. The learned potential PET-MAD proposed starts and steps. It relaxed 6 shaken copies of each single domain, 11 of each place of the wall and several starting paths for each band, and DFT tried the lowest. A copy of a single domain in which a row had reversed wasn't counted, though in a rich alloy one can be lower. The values in r²SCAN, PBEsol, LDA and HSE06 are single points on the main method's structures, stretched as each one's lattice of the pure host is, which tend to agree better than separate relaxations would. In a rich alloy the pure host's stretch leaves the other methods under stress. The DFT code's energies are on a shifted 2×2×1 k-mesh, at a cutoff of 540 eV (510 in HSE06). Its search for lower electronic states was on for each of those points, which were closed shells, without spin.", "numerical_checks": "One arrangement in a small cell is only a sample. Along one series of AlScN the wall's energy strayed from a smooth trend by up to about 20%. Barriers hold only for the cell that is named, since in AlN eight lone defects' effects on one changed by 100% of their mean size, on average, in a cell of twice the area.", "series": ["The 180° wall on (10-10), the zigzag inversion boundary IDB*, in AlN alloyed with Sc, in arrangement 2, changing the share of its Al that is replaced", "The 180° wall on (10-10), the zigzag inversion boundary IDB*, in AlN with about 46% of its Al replaced, in arrangement 2, changing the guests"], "lab_check": "No measured barrier or binding energy was found, nor any directly measured wall energy, so those are unchecked. The main method met five of six marks on walls' structure and gap, which were set beforehand. At GaN's (10-10) wall one domain's Ga layers lie 7.5 pm along c from the other's N layers, against a measured 8 ± 1 (7% less), and the wall expands by 4.7 pm, against 0 ± 4, which is the miss (1.7% of the planes' spacing; Labat et al., doi:10.1021/acsnano.5b03857). That plane is lower than (11-20), as is seen. The gap there is unchanged within 0.4%, where luminescence suggests a fall of 0.55% (arXiv:1607.04036). That met its mark only barely, so small changes of a gap shouldn't be trusted. In GaN with 31% Sc, the steps between facing columns are 2% larger for the metals, and 15% smaller for N, than those imaged in a film that its authors modelled at that share (arXiv:2312.08645).", "wall_energy_mJ_per_m2": {"r²SCAN+rVV10": 90, "r²SCAN": 87, "PBEsol": 91, "LDA": 95, "HSE06": 84}, "mean_barrier_of_the_three_steps_in_both_directions_mJ_per_m2": {"r²SCAN+rVV10": 224, "r²SCAN": 226, "PBEsol": 194, "LDA": 204, "HSE06": 220}, "agreement": "The methods agree on the sign of the wall's energy, and span 12% of the largest value. The methods agree on the sign of the mean barrier to one step of the wall, and span 14% of the largest value.", "frame": "The wall lies in the xy plane, with the domain A above it and B below, and a step moves it upwards, so that B grows. From the non-polar parent, A's cations are shifted against its anions towards +x, and B's towards −x, and at a 90° wall both towards +z as well. A row is a line of atoms along x.", "steps": [{"band": 1, "cations_in_the_rows_that_reverse": {"Sc": 6, "Al": 6}, "barrier_upwards_and_downwards_eV": {"r²SCAN+rVV10": [1.27, 1.431], "r²SCAN": [1.279, 1.444], "PBEsol": [1.096, 1.24], "LDA": [1.134, 1.27], "HSE06": [1.244, 1.407]}}, {"band": 2, "cations_in_the_rows_that_reverse": {"Al": 6, "Sc": 6}, "barrier_upwards_and_downwards_eV": {"r²SCAN+rVV10": [1.373, 1.311], "r²SCAN": [1.382, 1.323], "PBEsol": [1.173, 1.13], "LDA": [1.215, 1.172], "HSE06": [1.329, 1.28]}}, {"band": 3, "cations_in_the_rows_that_reverse": {"Sc": 5, "Al": 7}, "barrier_upwards_and_downwards_eV": {"r²SCAN+rVV10": [1.559, 1.298], "r²SCAN": [1.573, 1.321], "PBEsol": [1.392, 1.141], "LDA": [1.443, 1.18], "HSE06": [1.535, 1.281]}}], "in_r²SCAN+rVV10": {"lattice_Å": {"a": 3.348, "c": 4.883}, "shift_between_the_domains_as_a_share_of_the_pure_host's": 0.737, "wall's_area_in_the_cell_Å2": 98.1, "pure_host's_wall_energy_mJ_per_m2": 257, "bonds_and_charges": {"about": "An ion's neighbours are the counter-ions within 1.27 times the mean of its three shortest bonds.", "in_a_single_domain": {"Sc": {"ions_by_number_of_neighbours": {"4": 40, "5": 9}, "shortest_mean_longest_bond_Å": [1.988, 2.109, 2.645], "least_and_most_Bader_charge": [1.86, 1.91]}, "N": {"least_and_most_Bader_charge": [-2.5, -1.8]}, "Al": {"ions_by_number_of_neighbours": {"4": 59}, "shortest_mean_longest_bond_Å": [1.846, 1.917, 2.051], "least_and_most_Bader_charge": [2.48, 2.5]}}, "within_2.9_Å_of_the_walls": {"Sc": {"ions_by_number_of_neighbours": {"4": 14, "5": 8}, "shortest_mean_longest_bond_Å": [1.993, 2.134, 2.626], "least_and_most_Bader_charge": [1.87, 1.91]}, "N": {"least_and_most_Bader_charge": [-2.48, -1.96]}, "Al": {"ions_by_number_of_neighbours": {"4": 26}, "shortest_mean_longest_bond_Å": [1.845, 1.915, 2.053], "least_and_most_Bader_charge": [2.48, 2.5]}}}}, "gap_on_the_k-mesh,_which_misses_Γ,_in_a_single_domain_and_with_the_walls_eV": {"r²SCAN+rVV10": [3.61, 3.46], "HSE06": [4.49, 4.31]}, "structure_in_r²SCAN+rVV10": {"about": "The atoms within 2.9 Å of the plane where the domains were joined, in Å.", "cell": [[9.766, 0.0, 0.0], [0.0, 10.044, 0.0], [-0.058, 1.886, 26.16]], "atoms": ["Sc -0.134 6.622 -2.052", "N 2.492 6.579 -2.052", "Al -0.320 0.031 -1.991", "N 2.639 0.209 -1.871", "Al -0.273 3.331 -1.982", "N 2.710 3.330 -1.820", "Sc 4.683 6.631 -2.004", "N 7.489 6.549 -2.068", "Sc 4.766 0.093 -1.850", "N 7.517 0.039 -2.092", "Al 4.618 3.354 -1.928", "N 7.646 3.469 -1.890", "Sc 2.255 8.413 -1.000", "N -0.028 8.466 -0.960", "Al 2.118 1.773 -0.966", "N 0.108 1.680 -1.020", "Al 2.184 4.945 -1.018", "N 0.300 4.859 -1.116", "Sc 7.276 8.345 -0.998", "N 5.006 8.332 -0.856", "Sc 7.301 1.746 -0.866", "N 5.217 1.875 -0.970", "Al 7.052 4.995 -1.040", "N 5.147 4.906 -1.065", "Al 0.170 8.453 0.979", "N 2.060 8.417 0.983", "Al 0.264 1.739 0.947", "N 2.218 1.893 0.946", "Sc 0.067 5.028 0.910", "N 2.351 4.992 0.899", "Al 5.207 8.445 1.008", "N 7.151 8.571 1.067", "Sc 5.004 1.770 1.073", "N 7.102 1.732 1.276", "Sc 5.005 5.079 0.965", "N 7.301 5.006 0.887", "Sc 2.526 10.117 1.957", "N -0.166 10.136 1.801", "Al 2.680 3.451 1.986", "N -0.283 3.266 1.868", "Sc 2.552 6.748 1.990", "N -0.091 6.839 2.072", "Al 7.647 10.123 1.990", "N 4.565 9.961 1.859", "Al 7.587 3.413 1.965", "N 4.567 3.485 2.155", "Sc 7.510 6.789 2.060", "N 4.739 6.881 1.936"]}, "run_times": ["r²SCAN+rVV10 relaxation of the unit cell, with starts or steps proposed by the learned potential PET-MAD, and its Berry phases (4 atoms): 26 s on 8 vCPUs (AMD EPYC).", "r²SCAN+rVV10 relaxations and elastic bands of a clean wall in the DFT code, with starts or steps proposed by the learned potential PET-MAD (36 atoms): 259 s on 8 vCPUs (AMD EPYC).", "r²SCAN+rVV10 single points, with a search for lower electronic states (36 atoms): 39 s on 8 vCPUs (AMD EPYC).", "r²SCAN+rVV10 relaxations of the alloy's two single domains, in the DFT code, with starts or steps proposed by the learned potential PET-MAD (216 atoms): 401 s on 16 vCPUs (AMD EPYC).", "r²SCAN+rVV10 relaxations of the alloy with the wall at one place, in the DFT code, with starts or steps proposed by the learned potential PET-MAD, 5 runs (216 atoms): 207 to 256 s each on 16 vCPUs (AMD EPYC).", "r²SCAN+rVV10 elastic bands of one step of the wall, in the DFT code, with starts or steps proposed by the learned potential PET-MAD, 3 runs (216 atoms): 978 to 1,055 s each on 16 vCPUs (AMD EPYC).", "r²SCAN+rVV10 single points, with a search for lower electronic states (216 atoms): 1,193 s on 16 vCPUs (AMD EPYC).", "r²SCAN relaxation of the unit cell, with starts or steps proposed by the learned potential PET-MAD, and its Berry phases (4 atoms): 22 s on 8 vCPUs (AMD EPYC).", "r²SCAN single points, with a search for lower electronic states (216 atoms): 1,309 s on 16 vCPUs (AMD EPYC).", "PBEsol relaxation of the unit cell, with starts or steps proposed by the learned potential PET-MAD, and its Berry phases (4 atoms): 20 s on 8 vCPUs (AMD EPYC).", "PBEsol single points, with a search for lower electronic states (216 atoms): 299 s on 16 vCPUs (AMD EPYC).", "LDA relaxation of the unit cell, with starts or steps proposed by the learned potential PET-MAD, and its Berry phases (4 atoms): 17 s on 8 vCPUs (AMD EPYC).", "LDA single points, with a search for lower electronic states (216 atoms): 266 s on 16 vCPUs (AMD EPYC).", "HSE06 relaxation of the unit cell, with starts or steps proposed by the learned potential PET-MAD (4 atoms): 19 s on 8 vCPUs (AMD EPYC).", "HSE06 single points, with a search for lower electronic states (216 atoms): 169 s on one H200."]}